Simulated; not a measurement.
{"formula": "SiS", "space_group": "Cmc2_1", "property": "lattice thermal conductivity", "of": {"temperature_K": 600}, "method": {"name": "the phonons' Boltzmann equation with three-phonon, four-phonon and isotope scattering, and wave-like tunnelling between branches, on forces from r²SCAN+rVV10", "program": "The DFT code, phono3py 4.13 and FourPhonon 1.3, with our own scripts for the force constants", "known_error": "In our test of r²SCAN+rVV10 near 300 K on 14 crystals of layers or chains, and none of molecules, it was typically a factor of 1.4 from the measured value, and mostly too high."}, "notes": ["The conductivity is a mean over directions, for the perfect lattice as it is at 0 K, whether or not that survives to this temperature.", "The force constants were fitted to the forces in 192 randomly displaced supercells, with Born charges found by perturbation theory with r²SCAN.", "Across weak bonds the value is the least sure: in three layered crystals, other random supercells moved it by 11 to 24%, and the ratio of the best direction to the worst by up to 37%.", "The strongest bonds set the cubic forces' share, which says little of a loosely held atom.", "The carriers' medians are weighted by the heat that each mode carries, and that of the free path needn't be the product of the other two. These medians follow whichever modes still carry the heat, so more scattering can raise them.", "The carriers' speed along a direction is only its part that way, and the figures that name no direction are of the mean.", "Branches are counted from the lowest at each wavevector.", "The phonons' mesh has 3,570 wavevectors, and a listed mode's share of the heat is that of all its equivalent wavevectors together. The modes nearest Γ also stand for the longer waves that the mesh misses, so their shares, and those of the lowest frequencies, depend on the mesh. The four-phonon rates are sampled at random, so the lifetime and share of a mode that is scattered mostly that way can be far off.", "Tunnelling between branches is in the conductivity, and is left out of the shares of the heat and of the medians.", "Wavevectors q are in the reciprocal axes of the conventional cell."], "caution": "Some of these results are doubtful; see the notes after them.", "structure": {"cell": {"a": 3.315, "b": 13.579, "c": 3.934}, "sites": [["Si", "4a", 0, 0.0483, 0], ["S", "4a", 0, 0.3506, 0.4758]], "relaxed_in": "r²SCAN+rVV10", "starting_structure": "a calculated one from the Alexandria database"}, "values": {"conductivity_W_per_m_K": 5.6, "conductivity_by_axis_W_per_m_K": {"a": 9.1, "b": 0.64, "c": 7.0}, "isotopically_pure_conductivity_W_per_m_K": 5.6, "conductivity_in_100_nm_grains_W_per_m_K": 4.8, "conductivity_by_axis_within_one_100_nm_grain_W_per_m_K": {"a": 7.7, "b": 0.43, "c": 6.2}, "frequency_below_which_heat_is_carried_in_100_nm_grains_cm-1": {"50%": 133, "90%": 295}, "percent_of_heat_by_the_lowest_three_branches_in_100_nm_grains": 49, "lattice_thermal_diffusivity_mm2_per_s": 3.1, "isochoric_heat_capacity_MJ_per_m3_K": 1.77, "heat_carriers": {"median_free_path_nm": 9.0, "median_speed_km_per_s": 3.9, "median_lifetime_ps": 2.2, "percent_of_heat_capacity_that_carries_half_the_heat": 5.4}, "heat_carriers_along_the_best_direction": {"median_speed_km_per_s": 3.8, "median_lifetime_ps": 2.6, "percent_of_heat_capacity_that_carries_half_the_heat": 2.5}, "heat_carriers_along_the_worst_direction": {"median_speed_km_per_s": 1.9, "median_lifetime_ps": 17, "percent_of_heat_capacity_that_carries_half_the_heat": 0.07}, "frequency_below_which_heat_is_carried_cm-1": {"50%": 126, "90%": 276}, "percent_of_heat_by_frequency_cm-1": {"0 to 50": 16, "50 to 100": 24, "100 to 150": 23, "150 to 200": 15, "200 to 250": 10, "250 to 300": 4, "300 to 350": 3, "350 to 400": 2, "over 400": 3}, "percent_of_heat_by_branch": {"1": 12, "2": 14, "3": 28, "4": 11, "5": 13, "6": 11, "7 to 12": 12}, "modes_that_carry_the_most_heat": [{"branch": 2, "at": "q = (0, 0, 1/17)", "equivalent_wavevectors": 2, "frequency_cm-1": 13, "speed_km_per_s": 2.7, "lifetime_ps": 170, "percent_of_heat": 1.2}, {"branch": 3, "at": "q = (1/21, 1/5, 1/17)", "equivalent_wavevectors": 8, "frequency_cm-1": 47, "speed_km_per_s": 7.6, "lifetime_ps": 6.7, "percent_of_heat": 1.1}, {"branch": 3, "at": "q = (1/21, 0, 1/17)", "equivalent_wavevectors": 4, "frequency_cm-1": 45, "speed_km_per_s": 8.0, "lifetime_ps": 10, "percent_of_heat": 1.1}, {"branch": 3, "at": "q = (2/21, 1/5, 2/17)", "equivalent_wavevectors": 8, "frequency_cm-1": 88, "speed_km_per_s": 7.1, "lifetime_ps": 7.3, "percent_of_heat": 0.8}, {"branch": 4, "at": "q = (2/21, 1/5, 0)", "equivalent_wavevectors": 4, "frequency_cm-1": 83, "speed_km_per_s": 7.5, "lifetime_ps": 10, "percent_of_heat": 0.7}, {"branch": 3, "at": "q = (0, 1/5, 0)", "equivalent_wavevectors": 2, "frequency_cm-1": 16, "speed_km_per_s": 3.2, "lifetime_ps": 66, "percent_of_heat": 0.6}, {"branch": 2, "at": "q = (1/21, 0, 0)", "equivalent_wavevectors": 2, "frequency_cm-1": 16, "speed_km_per_s": 3.5, "lifetime_ps": 55, "percent_of_heat": 0.6}, {"branch": 3, "at": "q = (2/21, 2/5, 2/17)", "equivalent_wavevectors": 8, "frequency_cm-1": 90, "speed_km_per_s": 6.7, "lifetime_ps": 5.5, "percent_of_heat": 0.6}], "heat_capacity_weighted_anharmonic_linewidth_percent_of_frequency": 4.6, "that_linewidth_without_four_phonon_scattering_percent": 2.3, "cubic_forces_at_classical_thermal_displacements_percent_of_harmonic": 21, "four_phonon_percent_of_heat_carrying_phonons_scattering": 31, "tunnelling_percent_of_conductivity": 3}, "ground_state": {"method": "r²SCAN+rVV10", "program": "dft", "energy_above_hull_meV_per_atom": 76, "magnetic_order": "none"}, "notes_on_the_results": {"notes": ["The conductivity would be 97% higher without four-phonon scattering, and 4% lower in the relaxation-time approximation. The rise without four-phonon scattering is more than those collisions' share suggests, partly since it rests on modes with little other scattering, which are sampled coarsely.", "Our own correction for the longest sound waves, which phono3py's mesh samples poorly, gives 3% of the conductivity.", "The grains' walls are taken to scatter every phonon. The conductivity in grains includes 0.17 W/(m K) of tunnelling, which was calculated again with the walls' scattering added to the modes' widths. The values by axis within one grain include tunnelling.", "Tunnelling isn't calculated again for the mean values without four-phonon scattering and with one isotope of each element, but is held at 0.17 W/(m K).", "By the fitted force constants, the lowest optical mode at Γ is 59 cm⁻¹, moving the atoms mostly along c, with 53% of its kinetic energy on Si and 47% on S; and the lowest mode of the waves that double the cell, at q = (1/2, 1/2, 0), is 21 cm⁻¹, moving the atoms mostly along c, with 100% of its kinetic energy on S. Under 40 cm⁻¹ the fit can be off by tens of cm⁻¹, and can hide a weak instability. A mode can be low because its atoms are heavy, so these shares needn't show which atom is held most loosely.", "At 600 K its phonons are strongly damped. Heat then also shifts their frequencies, which is left out, and can change the value by a third or more.", "A separate calculation of its harmonic spectrum, by frozen waves, found no imaginary mode at its own wavevectors.", "The remaining notes are on the crystal's structure and ground state.", "In r²SCAN+rVV10, a gap as narrow as this crystal's is often half the real one, or less."]}, "run_times": {"this_property": ["Drawing of randomly displaced supercells: 1 s on 4 vCPUs (AMD EPYC).", "r²SCAN+rVV10 single point, 196 runs: from 5 s (16 atoms, 48 k-points) to 23 s (32 atoms, 4×4×4 k-mesh) on 16 vCPUs, summing to 33 min.", "r²SCAN DFPT permittivity and Born charges with their ground state (4 atoms, 450 k-points, further k-points of its own for the field's response): 18 s on 16 vCPUs (AMD EPYC).", "phono3py and FourPhonon, phonon Boltzmann transport with three-phonon scattering and randomly sampled four-phonon processes, after a fit of force constants to given forces (4 atoms, 3,570 three-phonon q-points): 4.8 min on 16 vCPUs (Intel Xeon).", "Together these used 10 vCPU-hours."]}}